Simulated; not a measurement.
{"formula": "MgGa2V3O8", "space_group": "C2/m", "property": "surface energy and band edges", "of": {"face": "(0 0 1)", "terminations": ["Mg, with Ga at 0.64 Å beneath it as cut", "Ga, with 4 O at 0.62 Å beneath it as cut"]}, "method": {"name": "r²SCAN on a slab, with HSE06 for the band edges that are marked so", "program": "dft", "known_error": "Magnets with a gap are untested, and on ten faces of other crystals ionisation energies were on average 0.8 eV too low in r²SCAN and 0.4 eV off in HSE06, and up to 1.7 and 1.1 too low."}, "notes": ["The slab was started in the crystal's magnetic order, and no other was tried at the face.", "The moments are sizes, for each element's outermost atoms, however deep those lie. Each is within a sphere whose radius is about 0.4 of its atom's shortest bond, so a change in that bond at the face changes the value by that alone.", "The cut breaks 10.2 Mg–O (2.04 to 2.05 Å) and 6.8 Ga–O (1.90 Å) bonds per nm², for the two new faces together.", "The slab's two sides differ, so its energy and stress are their means, and any pair of numbers is in the order of the terminations.", "The slab's atoms weren't shaken in DFT, so any distortion that orders the orbitals at the face may have been missed. In our tests with a U on six faces whose ions have a choice of orbitals, shaking lowered two surface energies, by 12 and 23%.", "The slab is bare and stoichiometric. A learned potential (PET-OMat) chose its cut and starting positions, from which r²SCAN relaxed it, with its middle held. A reconstruction may have been missed.", "The remaining notes are on the crystal's structure and ground state.", "r²SCAN can choose the wrong magnetic order, or give one to a crystal that really has none."], "caution": "Some of these results are doubtful; see the notes after them.", "values": {"mean_surface_energy_J_per_m2": 1.51, "ionisation_energy_eV": [3.65, 4.29], "electron_affinity_eV": [3.23, 3.86], "ionisation_energy_hse06_eV": [4.42, 4.94], "electron_affinity_hse06_eV": [2.78, 3.29], "mean_tensile_surface_stress_averaged_over_directions_N_per_m": -0.4, "outer_atoms_move_out_from_slab_middle_A": [{"Mg": -0.14}, {"Ga": -0.48}], "moment_within_spheres_of_topmost_atoms_μB": [{"V": 1.43}, {"V": 1.4}], "their_moment_within_spheres_in_the_crystal_μB": [{"V": 1.68}, {"V": 1.68}]}, "structure": {"cell": {"a": 10.129, "b": 5.835, "c": 5.925, "beta": 124.38}, "sites": [["Mg", "2a", 0, 0, 0], ["Ga", "4i", 0.3768, 0, 0.13], ["V", "2c", 0, 0, 0.5], ["V", "4f", 0.25, 0.25, 0.5], ["O", "4i", 0.245, 0, 0.2555], ["O", "4i", 0.2463, 0, 0.7412], ["O", "8j", 0.004, 0.2408, 0.2545]], "relaxed_in": "r²SCAN", "starting_structure": "a guess, made by putting other elements into another crystal's structure, and relaxing or resizing it with learned potentials", "slab": {"atoms": 140, "thickness_A": 24.5, "surface_cell": {"a": 5.85, "b": 10.1, "gamma": 90.0}}}, "ground_state": {"method": "r²SCAN", "program": "dft", "energy_above_hull_meV_per_atom": 0, "magnetic_order": "antiferromagnetic"}, "notes_on_the_results": {"notes": ["In r²SCAN+U (U = 1 eV on V) the crystal is a metal. Here it's relaxed and cut without the U, which our slabs keep only for closed shells, or for magnets with a clear gap. The slab's d or f electrons may still have settled in other orbitals than the crystal's, which isn't checked directly.", "Another cut of this face gives 1.51 J/m².", "The remaining notes are on the crystal's structure and ground state.", "The crystal's structure is within 0.1 Å of space group R-3m.", "In its magnetic order, a distortion strains the crystal by up to 0.6% and shifts atoms by up to 0.05 Å, which is averaged out in the structure that is given.", "Without a U, the gap in r²SCAN of a compound with moments on an open d shell can be several times too narrow."]}, "run_times": {"this_property": ["The learned potential PET-OMat, first guess at the structure, which DFT may not use (28 atoms): 10 s on 4 vCPUs (AMD EPYC).", "The learned potential PET-OMat, screening and relaxations of candidate slabs, 4 runs: from 1.9 min (at most 96 atoms, 1 face) to 11 min (at most 200 atoms, 7 faces) on 16 vCPUs (AMD EPYC), summing to 25 min.", "r²SCAN single point, 28 runs (spin-polarised): from 22 s (28 atoms, 5×5×5 k-mesh) to 27 min (84 atoms, 100 k-points, cell with vacuum) on 16 vCPUs, summing to 3.1 h.", "r²SCAN single point, 4 runs (140 atoms, 60 k-points, spin-polarised, cell with vacuum): 14 to 31 min each on 32 vCPUs, summing to 99 min.", "r²SCAN relaxation in a fixed cell, 12 runs (spin-polarised, cell with vacuum): from 2.4 min (84 atoms, 12 k-points, 7 steps) to 11 min (84 atoms, 28 k-points, 6 steps) on 16 vCPUs, summing to 63 min.", "r²SCAN relaxation in a fixed cell, 2 runs (140 atoms, 28 k-points, spin-polarised, cell with vacuum): 24 min (7 steps) and 29 min (6 steps) on 32 vCPUs (Intel Xeon).", "r²SCAN single point with band energies, 6 runs (spin-polarised): from 10 s (28 atoms, 24 k-points, bands at 1 k-point) to 16 min (140 atoms, 15 k-points, bands at 22 k-points, cell with vacuum) on 16 vCPUs, summing to 36 min.", "r²SCAN single point with band energies (140 atoms, 60 k-points, bands at 22 k-points, spin-polarised, cell with vacuum): 39 min on 32 vCPUs (Intel Xeon).", "HSE06 single point with band energies (28 atoms, 24 k-points, bands at 2 k-points, spin-polarised): 3.0 min on 16 vCPUs (Intel Xeon).", "HSE06 single point, 4 runs (spin-polarised, cell with vacuum): from 5.0 min (56 atoms, 9 k-points) to 12 min (84 atoms, 6 k-points) on 16 vCPUs, summing to 36 min.", "HSE06 single point, 2 runs (84 atoms, 8 k-points, spin-polarised, cell with vacuum): 18 to 19 min each on 32 vCPUs.", "Together these used 215 vCPU-hours.", "These runs were for 6 cuts of its faces together."]}}